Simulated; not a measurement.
{"material": "amorphous SiO₂/largely crystalline HfO₂ with an oxide layer of 50% Be and 50% Y", "family": "dipole layers between amorphous silica and largely crystalline hafnia", "design": {"dopant": "Be", "codopant": "Y", "share": 50}, "added_cations_1e14_per_cm2": {"Be": 3.63, "Y": 3.63}, "method": "Learned potentials made this structure. NEP89 quenched the two films, and PET-MAD relaxed them, and then, with every mass set to 25 u, melted the middle of the stack at 5000 K, held it at 3200 K for 4.5 ps, cooled it to 1400 K in 9 ps and then to 100 K, and relaxed it. r²SCAN at 500 eV (PAW, Γ point, dipole correction) then relaxed it for up to 12 steps, towards 0.12 eV/Å. Atoms tagged 0 stayed where the potentials put them, and those tagged 2 moved as one body. The undoped stacks' and crystalline oxides' values were calculated beforehand in the DFT code, with the same PAW files. A threshold shift is the vacuum step of a blank, which is the same stack with a layer of HfO₂, less this stack's.", "check_against_measurements": "This method missed its check: for six elements, differences between mean shifts were 0.32 V off, where 0.25 was allowed and predicting no change gives 0.44. That supports a large change's direction, and not its size. The other quantities are unchecked. No measured shift was compared for Be. Measured with Y alone, in other stacks: −0.14 V for 0.1 nm of its oxide, and −0.22 V for 0.7 nm (Zheng et al., IEEE Transactions on Electron Devices, 2022).", "limits": "There is no silicon channel, gate metal or fixed charge, and the layer was put at the interface by hand. The potentials have no explicit long-range electrostatics. PET-MAD's energies favour large dipoles more than r²SCAN's do, so it probably exaggerates differences between layers. The slab's free faces can set its gap. The melt's height is fixed by an assumed volume for each oxide, which the added thickness mostly repeats.", "note": "This is one small glass. Its step scatters from glass to glass by 0.6 to 1.2 V, depending on the layer, so only the mean of many is a prediction. A state's shares are as the DFT code divides it among the atoms, and another division would give other shares.", "zero_of_the_shifts": "The blank only adds HfO₂ to HfO₂, which should shift nothing, yet its vacuum step lies 0.26 ± 0.05 V from that of the stack with no layer, for an unknown cause. So the zero of these shifts is unsure by about that much, and those from the blank were mostly more negative than the measured ones. This layer's mean shift is negative from the blank and positive from the stack with no layer, so the calculation doesn't show which way it moves a threshold.", "threshold_shift_of_all_cells_V": {"mean": -0.148, "standard_error": 0.07, "cells": 128, "mean_from_the_stack_with_no_layer": 0.117}, "r2SCAN": {"vacuum_step_hafnia_less_silica_eV": -0.957, "slab_gap_eV": 4.574, "highest_filled_state_shares": {"O": 0.95, "Si": 0.0, "Hf": 0.04, "Be": 0.0, "Y": 0.0}, "lowest_empty_state_shares": {"O": 0.4, "Si": 0.0, "Hf": 0.59, "Be": 0.0, "Y": 0.01}, "threshold_shift_V": -0.425, "largest_force_left_eV_per_angstrom": 0.084, "dopants": {"Be": {"effective_coordination_number": 3.37, "oxygen_bond_angstrom": 1.577, "share_of_its_oxygens_on_Si": 0.14, "share_of_its_oxygens_on_Hf": 0.71}, "Y": {"effective_coordination_number": 4.64, "oxygen_bond_angstrom": 2.231, "share_of_its_oxygens_on_Si": 0.47, "share_of_its_oxygens_on_Hf": 0.41}}, "Si_O_Si_bridges": 44, "oxygens_on_one_Si": 8, "O_O_bonds": 0}, "structure_from_the_learned_potentials": {"cell_angstrom": [10.5, 10.5, 28.0], "elements": "O O O O O O O O Si O Si O O O Si O Si O O Si O Si O O Si Si Si O O O Si O O O Si O Si O O O Si O O O O O O O O Si Si Si Si O Si O O O O Si O O Si O Si O Si O O O Si Si Hf O O Hf Hf O O O O Hf O O O O O Hf O Hf O O O O Hf O O Hf O Hf O Hf O O O O O O Hf O O O O Hf Hf Hf O Hf O O Hf O O O Hf O Hf O O O Hf Hf O O Hf O Hf O O O Hf O Hf O Be O Y Y O Be O Be Be O O O O O Y O Y O", "tags": "001010101101101100101000000111100101010101101000101000101111001110101011212122221212212111121121211212122211222212112122112122122122112111121211111111111111111111", "positions_angstrom": [[5.346, 7.885, 5.556], [6.791, 5.822, 5.957], [7.142, 9.91, 10.658], [0.037, 2.566, 6.772], [5.008, 5.874, 11.144], [3.437, 4.273, 8.191], [9.572, 5.852, 12.718], [1.665, 0.792, 5.804], [3.733, 9.31, 12.649], [7.503, 1.941, 10.468], [1.586, 2.216, 6.566], [7.252, 5.146, 9.942], [10.317, 9.199, 11.869], [2.336, 8.826, 7.302], [7.872, 0.515, 9.669], [1.666, 3.343, 9.993], [7.77, 0.373, 6.405], [4.191, 5.452, 5.932], [7.161, 3.833, 12.614], [1.474, 7.513, 7.779], [5.412, 2.008, 12.143], [8.383, 5.905, 6.226], [7.542, 0.557, 8.0], [5.347, 9.317, 7.752], [9.937, 8.491, 6.016], [5.214, 8.133, 8.867], [2.143, 9.734, 5.941], [0.156, 3.633, 12.126], [7.252, 7.239, 11.9], [3.952, 8.628, 9.718], [0.177, 10.31, 10.789], [5.153, 6.782, 7.952], [8.458, 3.424, 8.091], [2.764, 2.799, 12.188], [2.932, 2.97, 9.006], [3.473, 0.286, 11.976], [5.375, 6.476, 6.355], [8.958, 0.066, 14.939], [8.534, 5.994, 7.851], [2.609, 8.294, 11.835], [9.028, 3.075, 6.593], [7.826, 1.46, 13.094], [9.777, 4.952, 10.003], [8.937, 9.77, 6.106], [1.291, 5.953, 11.538], [9.098, 7.178, 5.479], [3.725, 9.862, 5.5], [1.899, 6.135, 6.999], [9.474, 0.222, 9.768], [8.52, 4.809, 8.962], [6.798, 8.837, 11.898], [2.922, 4.879, 6.76], [5.168, 9.394, 6.124], [10.449, 7.977, 7.47], [7.558, 0.233, 14.176], [0.84, 8.941, 5.237], [6.439, 7.7, 9.764], [1.496, 9.82, 9.935], [0.698, 1.204, 11.468], [1.264, 2.676, 11.435], [6.382, 10.398, 5.691], [2.355, 1.893, 7.952], [2.428, 8.53, 10.187], [3.981, 2.194, 9.986], [7.008, 2.331, 11.996], [8.192, 1.866, 5.897], [3.952, 1.766, 11.572], [2.261, 3.598, 5.968], [1.763, 7.307, 9.353], [8.988, 4.465, 5.742], [10.391, 5.16, 11.497], [6.479, 6.35, 10.731], [4.2, 2.393, 22.338], [6.339, 0.553, 15.166], [2.911, 4.146, 22.708], [5.865, 7.673, 17.506], [1.534, 4.145, 21.238], [0.412, 9.396, 20.941], [8.192, 5.888, 20.747], [8.186, 9.39, 20.747], [2.118, 5.713, 14.22], [4.196, 9.393, 22.339], [7.499, 2.356, 17.134], [5.665, 5.894, 20.94], [5.35, 7.643, 22.759], [7.148, 4.112, 19.081], [2.938, 9.394, 20.755], [6.265, 4.048, 17.192], [1.82, 4.155, 19.046], [0.542, 3.929, 17.04], [7.201, 6.009, 17.187], [8.156, 7.642, 22.7], [9.558, 0.585, 19.372], [7.087, 0.629, 19.016], [1.533, 7.646, 21.24], [9.587, 7.545, 18.368], [2.905, 0.644, 22.71], [3.342, 9.508, 18.598], [1.812, 7.679, 19.023], [4.202, 5.893, 22.336], [1.81, 0.553, 19.047], [6.785, 4.145, 21.233], [4.422, 4.269, 18.699], [0.097, 7.646, 22.763], [5.352, 4.144, 22.76], [2.908, 7.646, 22.711], [10.468, 1.961, 17.638], [4.633, 5.996, 16.847], [9.445, 9.393, 22.331], [2.942, 5.897, 20.754], [0.414, 2.396, 20.942], [5.661, 9.396, 20.943], [4.91, 2.569, 16.878], [9.447, 2.395, 22.331], [5.991, 0.653, 17.177], [10.47, 0.893, 15.776], [5.348, 0.645, 22.762], [3.329, 2.601, 18.489], [8.155, 0.646, 22.696], [0.095, 0.644, 22.76], [0.761, 8.008, 17.236], [4.369, 7.623, 18.882], [8.158, 4.147, 22.709], [7.099, 7.664, 19.16], [6.778, 0.645, 21.23], [8.189, 2.402, 20.748], [8.538, 9.416, 18.668], [0.417, 5.896, 20.947], [0.099, 4.143, 22.762], [4.339, 0.807, 18.62], [1.532, 0.645, 21.238], [9.446, 5.892, 22.334], [6.911, 4.222, 15.189], [10.326, 9.862, 17.4], [6.781, 7.645, 21.23], [10.301, 2.815, 15.274], [3.172, 5.924, 18.607], [2.381, 9.139, 16.839], [7.305, 9.284, 17.142], [2.94, 2.391, 20.756], [8.436, 5.918, 18.708], [5.662, 2.396, 20.942], [8.645, 2.328, 18.751], [9.582, 4.265, 18.424], [6.142, 4.165, 13.844], [5.188, 8.843, 12.173], [8.963, 4.192, 14.246], [3.489, 4.642, 15.551], [0.6, 7.65, 15.264], [1.043, 6.108, 15.366], [2.364, 3.093, 16.724], [0.355, 0.603, 18.496], [2.524, 9.655, 15.31], [4.859, 9.405, 17.136], [3.382, 9.077, 14.169], [1.81, 5.891, 16.957], [1.546, 0.248, 14.97], [10.226, 5.263, 15.726], [0.563, 7.602, 13.058], [7.422, 9.401, 13.266], [3.322, 5.309, 12.295], [4.65, 4.452, 13.766]]}, "structure_after_r2SCAN": {"cell_angstrom": [10.5, 10.5, 28.0], "elements": "O O O O O O O O Si O Si O O O Si O Si O O Si O Si O O Si Si Si O O O Si O O O Si O Si O O O Si O O O O O O O O Si Si Si Si O Si O O O O Si O O Si O Si O Si O O O Si Si Hf O O Hf Hf O O O O Hf O O O O O Hf O Hf O O O O Hf O O Hf O Hf O Hf O O O O O O Hf O O O O Hf Hf Hf O Hf O O Hf O O O Hf O Hf O O O Hf Hf O O Hf O Hf O O O Hf O Hf O Be O Y Y O Be O Be Be O O O O O Y O Y O", "tags": "001010101101101100101000000111100101010101101000101000101111001110101011212122221212212111121121211212122211222212112122112122122122112111121211111111111111111111", "positions_angstrom": [[5.346, 7.885, 5.556], [6.791, 5.822, 5.957], [7.363, 9.918, 10.626], [0.037, 2.566, 6.772], [5.036, 6.037, 10.978], [3.437, 4.273, 8.191], [9.685, 5.906, 12.652], [1.665, 0.792, 5.804], [3.93, 9.34, 12.522], [7.554, 1.98, 10.312], [1.586, 2.216, 6.566], [7.251, 5.147, 9.911], [10.378, 9.188, 11.712], [2.336, 8.826, 7.302], [7.981, 0.546, 9.611], [1.696, 3.328, 10.016], [7.77, 0.373, 6.405], [4.191, 5.452, 5.932], [7.432, 3.802, 12.493], [1.474, 7.513, 7.779], [5.565, 2.042, 12.065], [8.383, 5.905, 6.226], [7.542, 0.557, 8.0], [5.347, 9.317, 7.752], [9.937, 8.491, 6.016], [5.214, 8.133, 8.867], [2.143, 9.734, 5.941], [0.259, 3.673, 12.128], [7.372, 7.237, 11.795], [3.975, 8.654, 9.702], [0.252, 10.374, 10.722], [5.153, 6.782, 7.952], [8.458, 3.424, 8.091], [2.876, 2.788, 12.175], [2.932, 2.97, 9.006], [3.63, 0.303, 11.849], [5.375, 6.476, 6.355], [9.425, 0.138, 14.595], [8.534, 5.994, 7.851], [2.695, 8.372, 11.804], [9.028, 3.075, 6.593], [8.071, 1.363, 12.784], [9.796, 4.932, 9.982], [8.937, 9.77, 6.106], [1.373, 5.964, 11.442], [9.098, 7.178, 5.479], [3.725, 9.862, 5.5], [1.899, 6.135, 6.999], [9.601, 0.343, 9.672], [8.52, 4.809, 8.962], [6.989, 8.848, 11.834], [2.922, 4.879, 6.76], [5.168, 9.394, 6.124], [10.449, 7.977, 7.47], [7.945, 0.244, 13.973], [0.84, 8.941, 5.237], [6.533, 7.764, 9.658], [1.59, 9.924, 9.881], [0.759, 1.21, 11.524], [1.353, 2.672, 11.477], [6.382, 10.398, 5.691], [2.355, 1.893, 7.952], [2.456, 8.6, 10.161], [4.053, 2.258, 9.947], [7.169, 2.332, 11.866], [8.192, 1.866, 5.897], [4.088, 1.802, 11.524], [2.261, 3.598, 5.968], [1.757, 7.374, 9.358], [8.988, 4.465, 5.742], [10.476, 5.172, 11.437], [6.541, 6.422, 10.628], [4.798, 2.54, 22.091], [6.816, 0.691, 15.01], [3.508, 4.293, 22.461], [6.432, 7.815, 17.271], [2.132, 4.292, 20.991], [1.01, 9.542, 20.695], [8.79, 6.035, 20.501], [8.784, 9.537, 20.5], [2.478, 5.76, 14.049], [4.794, 9.54, 22.092], [8.014, 2.554, 16.897], [6.263, 6.041, 20.694], [5.948, 7.79, 22.512], [7.703, 4.281, 18.855], [3.536, 9.54, 20.509], [6.683, 4.225, 17.047], [2.391, 4.296, 18.807], [1.048, 4.039, 16.797], [7.757, 6.134, 16.939], [8.754, 7.789, 22.453], [10.121, 0.727, 19.133], [7.664, 0.783, 18.77], [2.131, 7.793, 20.993], [10.156, 7.684, 18.161], [3.503, 0.79, 22.463], [3.906, 9.632, 18.369], [2.394, 7.817, 18.787], [4.8, 6.04, 22.089], [2.362, 0.729, 18.782], [7.383, 4.291, 20.986], [4.968, 4.384, 18.484], [0.695, 7.793, 22.516], [5.95, 4.29, 22.514], [3.506, 7.793, 22.465], [10.989, 2.085, 17.377], [5.164, 6.097, 16.655], [10.043, 9.54, 22.084], [3.54, 6.044, 20.508], [1.012, 2.542, 20.695], [6.259, 9.542, 20.696], [5.401, 2.666, 16.708], [10.044, 2.541, 22.085], [6.506, 0.813, 16.994], [10.895, 1.0, 15.521], [5.946, 0.791, 22.516], [3.847, 2.699, 18.252], [8.753, 0.793, 22.449], [0.693, 0.791, 22.513], [1.305, 8.133, 17.029], [4.942, 7.749, 18.644], [8.756, 4.293, 22.462], [7.673, 7.798, 18.907], [7.376, 0.792, 20.984], [8.786, 2.549, 20.501], [9.105, 9.556, 18.424], [1.015, 6.043, 20.7], [0.697, 4.289, 22.515], [4.897, 0.924, 18.445], [2.129, 0.792, 20.991], [10.044, 6.039, 22.087], [7.123, 4.394, 14.998], [10.838, 10.001, 17.141], [7.378, 7.792, 20.983], [10.692, 2.929, 15.056], [3.722, 6.056, 18.373], [2.879, 9.316, 16.64], [7.86, 9.419, 16.909], [3.538, 2.538, 20.509], [9.0, 6.046, 18.456], [6.26, 2.542, 20.696], [9.186, 2.463, 18.503], [10.148, 4.385, 18.226], [6.42, 4.253, 13.628], [5.373, 8.893, 12.008], [9.24, 4.29, 14.199], [3.988, 4.784, 15.323], [1.039, 7.763, 15.08], [1.486, 6.221, 15.201], [2.881, 3.24, 16.48], [0.896, 0.75, 18.235], [2.954, 9.827, 15.141], [5.401, 9.54, 16.921], [3.767, 9.137, 14.068], [2.312, 6.041, 16.727], [2.023, 0.453, 14.759], [10.654, 5.389, 15.558], [0.658, 7.638, 12.937], [7.63, 9.331, 13.231], [3.434, 5.301, 12.113], [4.931, 4.502, 13.454]]}, "run_times": ["melt and quench of 2 cells with the learned potential PET-MAD, 64 runs (162 atoms): 2,547 to 5,842 s each on 4 vCPUs (AMD EPYC, Intel Xeon).", "r²SCAN relaxation, 128 runs (162 atoms): 96 to 943 s each on 16 vCPUs (AMD EPYC, Intel Xeon).", "HSE06 single point, 4 runs (162 atoms): 410 to 901 s each on 16 vCPUs (AMD EPYC, Intel Xeon)."]}